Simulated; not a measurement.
{"formula": "Nb2Ru3Ge2", "space_group": "R3m", "property": "effective masses", "method": {"name": "r²SCAN without spin–orbit coupling or phonons, as the bare bands' conductivity masses, averaged over each edge's carriers at 300 K", "program": "The DFT code and BoltzTraP2 26.3.1", "known_error": "We have no test on the edges of a gap that may lie between d levels, whose masses depend strongly on the functional."}, "notes": ["A carrier's mass is the harmonic mean over directions.", "The distance to the next band is the least at one k-point, among the states within 0.1 eV of the edge.", "Spin–orbit coupling splits a degenerate valence top, and can make the holes' density-of-states mass lighter.", "Coordinates of k are in the reciprocal axes of the conventional cell.", "The remaining notes are on the crystal's structure and ground state.", "In an intermetallic compound, boride, carbide or silicide of a transition metal, the gap in r²SCAN can be too wide as well as too narrow."], "caution": "Some of these results are doubtful; see the notes after them.", "structure": {"cell": {"a": 4.29, "c": 20.887}, "sites": [["Nb", "3a", 0, 0, 0], ["Nb", "3a", 0, 0, 0.4899], ["Ru", "3a", 0, 0, 0.1223], ["Ru", "3a", 0, 0, 0.6185], ["Ru", "3a", 0, 0, 0.8713], ["Ge", "3a", 0, 0, 0.2527], ["Ge", "3a", 0, 0, 0.7411]], "relaxed_in": "r²SCAN", "starting_structure": "a calculated one from the Open Quantum Materials Database"}, "values": {"electron_mass_mₑ": 0.32, "electron_masses_by_direction_mₑ": {"in the ab plane": 0.36, "along c": 0.26}, "electron_density_of_states_mass_mₑ": 0.71, "effective_density_of_conduction_states_at_300_K_per_cm3": 1.5e+19, "conduction_bottom_at": "zone-boundary point k = (0, 0.5, 1)", "distance_to_the_next_conduction_band_eV": 0.89, "hole_mass_mₑ": 0.61, "hole_masses_by_direction_mₑ": {"in the ab plane": 0.45, "along c": 2.1}, "hole_density_of_states_mass_mₑ": 1.4, "effective_density_of_valence_states_at_300_K_per_cm3": 4.3e+19, "valence_top_at": "Γ", "distance_to_the_next_valence_band_eV": 0.0}, "ground_state": {"method": "r²SCAN", "program": "dft", "energy_above_hull_meV_per_atom": 0, "magnetic_order": "none"}, "notes_on_the_results": {"notes": ["Two bands meet at the valence top.", "The gap of these bands, 0.27 eV, is well under HSE06's with spin–orbit coupling, 0.68, but HSE06 can overstate the gaps of such compounds, so either may be the nearer."]}, "run_times": {"this_property": ["r²SCAN single point with band energies, 4 runs (7 atoms, 196 k-points): from 12 s (bands at 58 k-points) to 25 s (bands at 209 k-points) on 4 vCPUs (AMD EPYC), summing to 84 s.", "r²SCAN single point with band energies, 2 runs (7 atoms, 196 k-points, bands at 320 k-points): 9 to 10 s each on 16 vCPUs (AMD EPYC).", "BoltzTraP2, band interpolation and Boltzmann transport (7 atoms, 4 bands, 732 irreducible k-points): 30 s on 4 vCPUs (Intel Xeon).", "Together these used 13 vCPU-minutes."]}}